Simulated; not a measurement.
{"material": "MoBe12", "space_group": "I4/mmm (139)", "method": "Plane-wave PAW DFT in our DFT code, on a perfect, fully ordered crystal, which may really be disordered, or stable only at another pressure or temperature. The main method, r²SCAN, relaxed it at 0 K within its space group, and searched its primitive cell for a lower electronic or magnetic state. Its Fermi surface is in r²SCAN, PBEsol, LAK (the meta-GGA of Lebeda, Aschebrock and Kümmel), HSE06 and r²SCAN with spin–orbit coupling, all from that structure and any moments, with no further search. Spin–orbit coupling is left out unless it's named. The interpolated bands were cut into sheets at a row of energies, for a thermal mean at 295 K, and Chambers's formula was summed over the electrons' semiclassical orbits on them, without magnetic breakdown. Except in any section on phonons, the scattering isn't calculated. Every state is assumed to have either the same mean free path λ or the same relaxation time, whose size then cancels from the weak-field Hall coefficient.", "definitions": "The Hall tensor R is that of E = (R B) × J, and is negative for electrons. Its mean is a third of its trace. The Hall density is 1/|eR|, from that mean, and counts the carriers only for a single round pocket. ρλ is the resistivity times an equal path, and its mean is that of the mean conductivity. The Hall mobility is the size of the mean R over the mean resistivity, so in an anisotropic metal it mixes directions. It's left out where the anisotropy is extreme, or puts it above the mobility for every choice of axes. The ballistic conductance is per area of the named plane. x lies along a, y in the plane of a and b, and z at right angles to both.", "tests": "Our tests, as shares of a Hall tensor's largest component (or of 0.5e-10 m³/C, if that is more), for assumed scattering: in the main method, finer meshes and sheets moved about 4,000 metals' tensors at 0 K by a median 0.3%, about one in 100 by over 10%, and the worst by 56%. Our own sum over the triangles stands in for the orbits where the usual sheets failed, where ρλ differs over tenfold between directions, or where the tensors at 0 and 295 K lie very far apart. In PBEsol, VASP with BoltzTraP2 repeated 131 cells of up to 8 atoms within a median 2.5% for equal paths and 5% for equal times, though a tenth were over about 20% off, and the worst 73%. The finer settings moved the mean transverse magnetoresistance at 100 T nm by a median 0.3% of itself and up to 20%, where it's over 0.001%. HSE06's k-mesh is twice as coarse as the others', and neither it nor the phonons' meshes were tested.", "lab_check": "Our Hall coefficients missed their lab check, which was fixed beforehand for equal paths. In 15 nonmagnetic compounds at room temperature, two of them silicides and none an aluminide, the main method's differed from the measured ones by a median 59%, with one sign wrong, and 5 of 14 elements' signs were wrong too. For equal times the compounds' differed by 57%, with no sign wrong. With the phonons' own scattering they differed by 39%, with no sign wrong, in the 14 that gave a value. Most of the measurements are of films or were read off figures, and three doubtful ones were left out. Other studies of three of our worst misses, which we looked for only afterwards, differ from those used by up to tenfold and lie nearer to ours, so these figures may overstate our errors up to twofold.", "series": ["Crystals in I4/mmm with 4+4+4 Be and 1 X in the primitive cell: Hall coefficients"], "doubts": ["Some of these results are doubtful; see the notes after them."], "with_the_phonons'_scattering": "Its phonons weren't calculated, so its stability is unchecked too.", "Hall_coefficient_at_295_K_for_assumed_scattering_1e-10_m3_C": {"r²SCAN": {"equal_mean_free_paths": {"field along a": -0.993, "field along c": 0.49, "mean": -0.499}, "equal_relaxation_times": {"field along a": 4.76, "field along c": 12.0, "mean": 7.18}}, "PBEsol": {"equal_mean_free_paths": {"field along a": -1.02, "field along c": 2.22, "mean": 0.063}, "equal_relaxation_times": {"field along a": 5.58, "field along c": 13.0, "mean": 8.05}}, "LAK": {"equal_mean_free_paths": {"field along a": -0.961, "field along c": -1.32, "mean": -1.08}, "equal_relaxation_times": {"field along a": 3.61, "field along c": 10.9, "mean": 6.06}}, "HSE06": {"equal_mean_free_paths": {"field along a": -1.22, "field along c": -3.1, "mean": -1.84}, "equal_relaxation_times": {"field along a": 4.13, "field along c": 10.4, "mean": 6.23}}, "r²SCAN with spin–orbit coupling": {"equal_mean_free_paths": {"field along a": -1.03, "field along c": 0.846, "mean": -0.408}, "equal_relaxation_times": {"field along a": 4.73, "field along c": 12.4, "mean": 7.28}}}, "its_mean_for_equal_paths": {"sign": "The methods disagree on its sign.", "range_across_methods_1e-10_m3_C": 1.9, "as_percent_of_their_mean_size": 240.0, "equal_times_give_the_opposite_sign_in": ["r²SCAN", "LAK", "HSE06", "r²SCAN with spin–orbit coupling"]}, "by_band_in_r²SCAN_for_equal_paths": {"about": "The bands near the Fermi level, upwards in energy, but for those with next to no part. Two that a screw axis sticks together on a face of the zone count as one.", "bands": [{"percent_of_the_conductivity": 11.3, "part_of_the_mean_Hall_coefficient_1e-10_m3_C": 1.52}, {"percent_of_the_conductivity": 38.4, "part_of_the_mean_Hall_coefficient_1e-10_m3_C": 8.78}, {"percent_of_the_conductivity": 50.3, "part_of_the_mean_Hall_coefficient_1e-10_m3_C": -10.8}]}, "magnetoresistance": {"about": "The rise of the resistivity in a field, in % and to no finer than 0.001, for equal paths. It depends only on the field times the path. A mean is over fields and currents along x, y and z. These values have no lab check.", "transverse_mean": {"r²SCAN": {"100 T nm": 2.9, "1000 T nm": 71.0}, "PBEsol": {"100 T nm": 2.8, "1000 T nm": 68.0}, "LAK": {"100 T nm": 3.0, "1000 T nm": 72.0}, "HSE06": {"100 T nm": 3.1, "1000 T nm": 71.0}, "r²SCAN with spin–orbit coupling": {"100 T nm": 2.7, "1000 T nm": 70.0}}, "longitudinal_mean": {"r²SCAN": {"100 T nm": 1.2, "1000 T nm": 17.0}, "PBEsol": {"100 T nm": 1.2, "1000 T nm": 18.0}, "LAK": {"100 T nm": 1.2, "1000 T nm": 16.0}, "HSE06": {"100 T nm": 1.2, "1000 T nm": 16.0}, "r²SCAN with spin–orbit coupling": {"100 T nm": 1.0, "1000 T nm": 16.0}}, "in_r²SCAN_at_100_T_nm": {"field along x": {"current along x": 1.4, "current along y": 3.2, "current along z": 2.2}, "field along y": {"current along x": 3.2, "current along y": 1.4, "current along z": 2.2}, "field along z": {"current along x": 3.5, "current along y": 3.5, "current along z": 0.78}}}, "Fermi_surface": {"r²SCAN": {"rho_lambda_1e-16_ohm_m2": {"along a": 26.1, "along c": 15.6, "mean": 21.3}, "mean_speed_1e5_m_s": 7.36, "ballistic_conductance_1e15_S_m2": {"(001)": 0.428, "(100)": 0.302, "(110)": 0.315, "(101)": 0.401, "(111)": 0.385}}, "PBEsol": {"rho_lambda_1e-16_ohm_m2": {"along a": 25.7, "along c": 14.9, "mean": 20.7}, "mean_speed_1e5_m_s": 6.8, "ballistic_conductance_1e15_S_m2": {"(001)": 0.448, "(100)": 0.308, "(110)": 0.32, "(101)": 0.417, "(111)": 0.4}}, "LAK": {"rho_lambda_1e-16_ohm_m2": {"along a": 26.8, "along c": 16.6, "mean": 22.2}, "mean_speed_1e5_m_s": 7.61, "ballistic_conductance_1e15_S_m2": {"(001)": 0.405, "(100)": 0.292, "(110)": 0.306, "(101)": 0.382, "(111)": 0.368}}, "HSE06": {"rho_lambda_1e-16_ohm_m2": {"along a": 27.3, "along c": 17.5, "mean": 23.0}, "mean_speed_1e5_m_s": 8.22, "ballistic_conductance_1e15_S_m2": {"(001)": 0.386, "(100)": 0.285, "(110)": 0.299, "(101)": 0.367, "(111)": 0.354}}, "r²SCAN with spin–orbit coupling": {"rho_lambda_1e-16_ohm_m2": {"along a": 26.4, "along c": 15.8, "mean": 21.6}, "mean_speed_1e5_m_s": 7.31, "ballistic_conductance_1e15_S_m2": {"(001)": 0.424, "(100)": 0.297, "(110)": 0.311, "(101)": 0.397, "(111)": 0.381}}}, "at_0_K": {"Hall_coefficient_1e-10_m3_C": {"r²SCAN": {"equal_mean_free_paths": {"field along a": -1.22, "field along c": -0.474, "mean": -0.97}, "equal_relaxation_times": {"field along a": 4.91, "field along c": 11.7, "mean": 7.17}}}, "largest_change_of_a_component_with_finer_meshes_and_sheets_in_r²SCAN": {"equal_mean_free_paths": {"1e-10_m3_C": 0.002, "percent_of_the_largest_component": 0.2}, "equal_relaxation_times": {"1e-10_m3_C": 0.028, "percent_of_the_largest_component": 0.2}}}, "copper_calculated_likewise": {"Hall_coefficient_at_295_K_1e-10_m3_C": {"with_the_phonons'_scattering": {"r²SCAN": -0.399, "PBEsol": -0.389, "RPBE": -0.477}, "equal_mean_free_paths": {"r²SCAN": -0.357, "PBEsol": -0.358, "LAK": -0.35, "HSE06": -0.375}, "equal_relaxation_times": {"r²SCAN": -0.452, "PBEsol": -0.453, "LAK": -0.444, "HSE06": -0.472}}, "transverse_magnetoresistance_at_100_T_nm_percent": {"r²SCAN": 0.027, "PBEsol": 0.027, "LAK": 0.027, "HSE06": 0.028}}, "structure_in_r²SCAN": {"conventional_cell": {"lengths_A": [7.2105, 7.2105, 4.1962], "angles_deg": [90.0, 90.0, 90.0]}, "primitive_vectors_A": [[-3.6052, 3.6052, 2.0981], [3.6052, -3.6052, 2.0981], [3.6052, 3.6052, -2.0981]], "fractional_sites": [["Mo", 0.0, 0.0, 0.0], ["Be", 0.5, 0.5, 0.5], ["Be", 0.0, 0.0, 0.5], ["Be", 0.5, 0.0, 0.0], ["Be", 0.0, 0.5, 0.0], ["Be", 0.0, 0.3505, 0.3505], ["Be", 0.0, 0.6495, 0.6495], ["Be", 0.3505, 0.0, 0.3505], ["Be", 0.6495, 0.0, 0.6495], ["Be", 0.5, 0.2894, 0.7894], ["Be", 0.5, 0.7106, 0.2106], ["Be", 0.2894, 0.5, 0.7894], ["Be", 0.7106, 0.5, 0.2106]]}, "notes_on_the_results": {"doubts": ["The mean Hall coefficient's sign depends on the scattering: r²SCAN's for equal paths is the opposite of that for equal times, and so may be wrong.", "In r²SCAN its bands' parts of the mean Hall coefficient for equal paths nearly cancel, so unequal scattering could change even its sign."]}, "run_times": ["r²SCAN relaxation of the crystal, with a search for lower electronic states, in our DFT code (13 atoms): 334 s on 32 vCPUs (Intel Xeon).", "r²SCAN Fermi sheets at 295 K, with their orbits in a magnetic field, in our DFT code (13 atoms): 185 s on 16 vCPUs (AMD EPYC).", "r²SCAN Fermi sheets at 0 K, with their orbits in a magnetic field, in our DFT code, 2 runs (13 atoms): 52 to 108 s each on 16 vCPUs (Intel Xeon).", "PBEsol Fermi sheets at 295 K, with their orbits in a magnetic field, in our DFT code (13 atoms): 243 s on 16 vCPUs (Intel Xeon).", "LAK Fermi sheets at 295 K, with their orbits in a magnetic field, in our DFT code (13 atoms): 193 s on 16 vCPUs (Intel Xeon).", "HSE06 Fermi sheets at 295 K, with their orbits in a magnetic field, in our DFT code (13 atoms): 370 s on 16 vCPUs (Intel Xeon).", "r²SCAN with spin–orbit coupling Fermi sheets at 295 K, with their orbits in a magnetic field, in our DFT code (13 atoms): 151 s on 16 vCPUs (Intel Xeon)."]}